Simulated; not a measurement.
{"formula": "YSCl", "space_group": "Pmmn", "property": "effective masses", "method": {"name": "r²SCAN+rVV10 without spin–orbit coupling or phonons, as the bare bands' conductivity masses, averaged over each edge's carriers at 300 K", "program": "The DFT code and BoltzTraP2 26.3.1", "known_error": "In our tests against HSE06 with spin–orbit coupling, r²SCAN's mean masses were 8% off for the electrons of 12 semiconductors and 13% off for the holes of nine, which were mostly too light."}, "notes": ["The layers lie in the ab plane.", "A carrier's mass is the harmonic mean over directions.", "The distance to the next band is the least at one k-point, among the states within 0.1 eV of the edge.", "Values are capped at 50 mₑ. A heavier mass is only rough, and the interpolation's noise can make it far too light.", "Coordinates of k are in the reciprocal axes of the conventional cell.", "The remaining notes are on the crystal's structure and ground state.", "The gap in r²SCAN+rVV10 is typically 20 to 30% too narrow, by our tests."], "values": {"electron_mass_mₑ": 0.97, "electron_masses_by_direction_mₑ": {"along a": 0.68, "along c": 1.0, "along b": 1.6}, "electron_mass_within_layers_mₑ": 0.95, "electron_density_of_states_mass_mₑ": 1.4, "effective_density_of_conduction_states_at_300_K_per_cm3": 4.3e+19, "conduction_bottom_at": "Γ", "distance_to_the_next_conduction_band_eV": 0.04, "hole_mass_mₑ": 0.62, "hole_masses_by_direction_mₑ": {"along b": 0.25, "along a": 1.2, "along c": "over 50"}, "hole_mass_within_layers_mₑ": 0.41, "hole_density_of_states_mass_mₑ": 2.0, "effective_density_of_valence_states_at_300_K_per_cm3": 7.2e+19, "valence_top_at": "zone-boundary point k = (0, 0, 0.5)", "distance_to_the_next_valence_band_eV": 0.02}, "structure": {"origin_choice": 2, "cell": {"a": 3.998, "b": 5.345, "c": 7.439}, "sites": [["Y", "2a", 0.25, 0.25, 0.1566], ["S", "2b", 0.25, 0.75, 0.0961], ["Cl", "2b", 0.25, 0.75, 0.6071]], "relaxed_in": "r²SCAN+rVV10", "starting_structure": "a calculated one, made by putting other elements into a structure from the Materials Project or the Crystallography Open Database and relaxing it with the learned potential PET-OMat"}, "ground_state": {"method": "r²SCAN+rVV10", "program": "dft", "energy_above_hull_meV_per_atom": 13, "magnetic_order": "none"}, "notes_on_the_results": {"notes": ["The valence band comes within 0.02 eV of its top at Γ too.", "Holes, whose edge lies at the zone-boundary point k = (0, 0, 0.5): 0.25 mₑ along b, 1.24 along a and 360 along c, with a harmonic mean of 0.62. Within the layers the mass runs from 0.25 mₑ along b to 1.24 along a, with a harmonic mean of 0.41. Their band comes within 0.02 eV of that edge at Γ, where the gap counts as direct. Their density-of-states mass, with all bands and valleys, is 2.01 mₑ. At the edge's own wavevector, the next band lies 0.08 eV lower. Among the states within 0.1 eV of the edge, that vertical distance falls to about 0.02 eV.", "The remaining notes are on the crystal's structure and ground state.", "The crystal lies 13 meV per atom above another structure of this formula, one built by analogy with a form of DySCl, in space group P2_1/c."]}, "run_times": {"this_property": ["r²SCAN+rVV10 single point with band energies (6 atoms, 72 k-points, bands at 72 k-points): 7 s on 4 vCPUs (AMD EPYC).", "r²SCAN+rVV10 single point with band energies, 5 runs (6 atoms, 72 k-points): from 5 s (bands at 281 k-points) to 8 s (bands at 320 k-points) on 16 vCPUs, summing to 32 s.", "BoltzTraP2, band interpolation and Boltzmann transport (6 atoms, 5 bands, 823 irreducible k-points): 30 s on 4 vCPUs (Intel Xeon).", "Together these used 11 vCPU-minutes."]}}